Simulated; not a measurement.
{"formula": "GaAl(BO3)2", "space_group": "R-3", "property": "surface energy and band edges", "of": {"face": "(1 0 -1 4)", "termination": "2 O, with GaAlB2O2 at 0.79 Å beneath it as cut"}, "method": {"name": "r²SCAN on a slab, with HSE06 for the band edges that are marked so", "program": "dft", "known_error": "In our tests on ten faces, ionisation energies were on average 0.4 eV off in HSE06 and 0.8 in r²SCAN, and up to 1.1 and 1.7 too low (MgO), and seven faces' affinities 0.3 and 0.4 eV off on average, and up to 0.9 and 1.2; the surface energy is untested."}, "notes": ["The band edges are the crystal's own, and leave out the face's states in the gap.", "The cut breaks 6.3 Al–O (1.92 Å) and 6.3 Ga–O (2.00 Å) bonds per nm², for the two new faces together.", "The slab is bare and stoichiometric. A learned potential (PET-OMat) chose its cut and starting positions, from which r²SCAN relaxed it, with its middle held. A reconstruction may have been missed.", "The remaining notes are on the crystal's structure and ground state.", "The gap in r²SCAN is typically 20 to 30% too narrow, by our tests."], "structure": {"cell": {"a": 4.519, "c": 13.97}, "sites": [["Ga", "3a", 0, 0, 0], ["Al", "3b", 0, 0, 0.5], ["B", "6c", 0, 0, 0.2482], ["O", "18f", 0.0094, 0.3092, 0.2482]], "relaxed_in": "r²SCAN", "starting_structure": "a calculated one from the Alexandria database", "slab": {"atoms": 60, "thickness_A": 15.6, "surface_cell": {"a": 4.52, "b": 6.99, "gamma": 90.0}}}, "values": {"surface_energy_J_per_m2": 0.97, "ionisation_energy_eV": 8.42, "electron_affinity_eV": 2.56, "ionisation_energy_hse06_eV": 9.27, "electron_affinity_hse06_eV": 2.21, "gap_at_face_eV": 4.75, "filled_surface_states_above_valence_top_eV": 0.6, "empty_surface_states_below_conduction_bottom_eV": 0.51, "tensile_surface_stress_averaged_over_directions_N_per_m": 2.7, "outer_atoms_move_out_from_slab_middle_A": {"O": -0.01}}, "ground_state": {"method": "r²SCAN", "program": "dft", "energy_above_hull_meV_per_atom": 0, "magnetic_order": "none"}, "run_times": {"this_property": ["The learned potential PET-OMat, first guess at the structure, which DFT may not use (10 atoms): 10 s on 4 vCPUs (Intel Xeon).", "The learned potential PET-OMat, screening and relaxations of candidate slabs, 3 runs (at most 128 atoms): from 2.4 min (1 face) to 10 min (13 faces) on 16 vCPUs (AMD EPYC), summing to 15 min.", "r²SCAN relaxation in a fixed cell, 8 runs (cell with vacuum): from 9 s (40 atoms, 12 k-points, 5 steps) to 22 s (100 atoms, 6 k-points, 6 steps) on 16 vCPUs (AMD EPYC), summing to 2.0 min.", "r²SCAN single point, 9 runs (cell with vacuum): from 7 s (30 atoms, 20 k-points) to 24 s (100 atoms, 12 k-points) on 16 vCPUs, summing to 2.1 min.", "r²SCAN single point, 6 runs: from 6 s (10 atoms, 150 k-points) to 11 s (40 atoms, 6 k-points, cell with vacuum) on 4 vCPUs (AMD EPYC), summing to 49 s.", "r²SCAN single point with band energies, 4 runs (cell with vacuum): from 30 s (60 atoms, 15 k-points, bands at 29 k-points) to 69 s (100 atoms, 12 k-points, bands at 29 k-points) on 16 vCPUs, summing to 3.3 min.", "r²SCAN single point with band energies, 2 runs (10 atoms, bands at 1 k-point): 5 s (4×4×4 k-mesh) and 5 s (98 k-points) on 4 vCPUs (AMD EPYC).", "HSE06 single point (10 atoms, 4×4×4 k-mesh): 7 s on 16 vCPUs (AMD EPYC).", "HSE06 single point, 4 runs (cell with vacuum): from 21 s (30 atoms, 9 k-points) to 60 s (60 atoms, 6 k-points) on 16 vCPUs, summing to 2.2 min.", "Together these used 6.7 vCPU-hours.", "These runs were for 4 cuts of its faces together."]}}